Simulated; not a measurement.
{"step": "CH3CH2OH* → CH3CH2O* + H*", "covered_by": "PF3*, 4 in the cell, or 3.6 a nm²", "face": "Mo(110)", "about": "Part of a network of reactions for the thermal atomic layer deposition of Mo on itself. The slab was cut from the crystal at rev-vdW-DF2's lattice (a = 3.149 Å), and is 6.7 Å thick, with its lowest 50% of atoms held. In rev-vdW-DF2's tests of this slab with Cl, CO and an adatom, a finer k-mesh than the energies' moved an energy of adsorption by up to 0.03 eV (1.5%), a wider cell (where the site was the same) by 0.02 eV (0.8%), and more held layers by 0.02 eV (0.9%), where the percentages are of those energies' mean size. ", "method": "Plane-wave PAW DFT in our DFT code. rev-vdW-DF2 made the structures and vibrations, from starts that learned potentials proposed, and r²SCAN+rVV10, optB88-vdW and RPBE are single points on those structures. optB88-vdW is close kin to rev-vdW-DF2, so their agreement shows little. RPBE has no dispersion, so it binds large fragments too weakly, to the slab and to each other. A star marks what is adsorbed. Energies are electronic, with no zero-point energy unless they say so. PET-MAD ran with D3 dispersion. The slab is Mo64, with its lowest 32 atoms held, in a cell of 1.12 nm² by 25 Å, with a dipole correction. Its k-mesh is 2×2 shifted for structures and 3×3 for energies, which are extrapolated from a Gaussian smearing of 0.2 eV. Each energy had a search for lower electronic states. rev-vdW-DF2's also tested for a magnet, and the other methods have spin only where it found one. In a bond or a structure the slab's atoms are marked (s) and the layer's (l), and z is from the slab's highest atom under the layer alone. Atoms count as bonded within 1.22 times the sum of their covalent radii plus 0.1 Å, and hollows of different stacking aren't told apart. Wavenumbers are with the slab held still, so by the reduced mass the stretch of a bond to one of its atoms is too low, by up to about half where that atom is much the lighter. The layer is held still too, so the stretch of a heavy atom's bond to one of its light atoms can be several times too low. The layer's copies are spectators, and whatever the equation names is added to them. Every structure has that same count, which stay whole on the slab but are arranged anew, and its energy is taken against the layer alone, as its own search arranged it, which needn't be the lowest way. What is added can squeeze the spectators into the rest of a small cell, which can cost more than on a wide face at this coverage. Only a metal atom that is added, bare or in a complex, may bond to spectators, and not if one of its ligands is their like. Any other bond to one counts as another species, and so as another step. Whether such a layer would form, or last at a process's temperature, isn't tested here. Each reactant and product is at its lowest found, in a cell of its own with the whole layer.", "the_layer_alone_in_rev-vdW-DF2": {"copies_by_their_bonds": {"P to 2 Mo": 4}}, "search": "The learned potential PET-MAD began 18 scans and 40 guesses with the bonds half made, tried tops in 112 further arrangements of the spectators, and refined the lowest. DFT tried 3 of its lowest paths, and a lower one may exist. Moves between sites, of the spectators too, are taken to be faster than the step.", "known_errors": ["Against 15 barriers of small molecules on Ru, Rh, Ir and NiAl, derived from measurements (three are those of functionals that match molecular beams, one of them RPBE), the mean absolute error was 0.41 eV (46% of the mean size) in rev-vdW-DF2, 0.50 (55%) in r²SCAN+rVV10, 0.35 (39%) in optB88-vdW and 0.16 (18%) in RPBE. On average rev-vdW-DF2 put the 7 from the gas 0.56 eV (77%) too low, the 5 splittings on the surface 0.29 eV (31%) too low and the 3 recombinations 0.28 eV (22%) too high. In rev-vdW-DF2, 29 differences between them of over 0.2 eV (0.87 on average) were 58% off, and 86% had the right sign. So rev-vdW-DF2 missed our pass mark (0.2 eV and 25%, with differences under 50% off and 85% right in sign). RPBE met it. Trends between faces are barely tested. No measured case had a halogen, a precursor or a large ligand, or was on Mo or a silicide.", "That check is of clean faces. Among spectators only two values were checked, water's binding among O on Ru and CO's barrier to burning among O on Rh (with 0.44 of a layer, against the measured 0.5), and the mean absolute error was 0.18 eV (20% of the mean size) in rev-vdW-DF2, 0.33 (37%) in r²SCAN+rVV10, 0.18 (21%) in optB88-vdW and 0.27 (30%) in RPBE. These are too few for a pass.", "A lower arrangement may exist. A fragment that is no step's reactant has seldom had such a start.", "Of 161 random states and tops on covered faces, a search twice as long from another seed found one lower by over 0.1 eV for 29 (18%), by 1.12 eV at most, and only a higher one for 25. It found one for 1 of the 2 that had none.", "In 14 random cases with no spin in the narrower cells, VASP's r²SCAN+rVV10 gave the saddles' heights over their two ends within 0.008 eV of this program's on average (1.0% of their mean size), and 0.04 eV at worst."], "outcome": "The top is a saddle that was converged on DFT's forces, with a negative curvature along its mode. DFT relaxations from its two sides gave the structures before and after it. Those could stop at 0.05 eV/Å, so either may be a shelf and no true minimum.", "top_above_the_reactants_eV": {"covered": {"rev-vdW-DF2": 0.32, "r²SCAN+rVV10": 0.26, "optB88-vdW": 0.37, "RPBE": 0.51, "range": "0.25 eV, 68% of their mean size (0.11 eV without RPBE)"}, "clean": {"rev-vdW-DF2": 0.24, "r²SCAN+rVV10": 0.26, "optB88-vdW": 0.26, "RPBE": 0.29}}, "top_above_the_free_molecule_eV": {"covered": {"rev-vdW-DF2": -0.95, "r²SCAN+rVV10": -1.03, "optB88-vdW": -1.03, "RPBE": 0.04, "range": "1.07 eV, 140% of their mean size (0.08 eV without RPBE)", "signs": "differ, but only by RPBE's"}, "clean": {"rev-vdW-DF2": -0.69, "r²SCAN+rVV10": -0.82, "optB88-vdW": -0.7, "RPBE": 0.15}}, "top_above_the_products_eV": {"covered": {"rev-vdW-DF2": 1.71, "r²SCAN+rVV10": 1.86, "optB88-vdW": 1.7, "RPBE": 1.53, "range": "0.33 eV, 19% of their mean size (0.16 eV without RPBE)"}, "clean": {"rev-vdW-DF2": 1.84, "r²SCAN+rVV10": 1.98, "optB88-vdW": 1.89, "RPBE": 1.69}}, "reaction_energy_eV": {"covered": {"rev-vdW-DF2": -1.39, "r²SCAN+rVV10": -1.6, "optB88-vdW": -1.33, "RPBE": -1.02, "range": "0.58 eV, 43% of their mean size (0.27 eV without RPBE)", "signs": "agree"}, "clean": {"rev-vdW-DF2": -1.61, "r²SCAN+rVV10": -1.72, "optB88-vdW": -1.63, "RPBE": -1.41}}, "rise_of_the_top_from_the_clean_face_eV": {"rev-vdW-DF2": -0.26, "r²SCAN+rVV10": -0.21, "optB88-vdW": -0.33, "RPBE": -0.11, "range": "0.22 eV, 97% of their mean size (0.12 eV without RPBE)", "signs": "agree"}, "rates": {"about": "By transition-state theory, at kT/h over the highest in free energy of the top and the two sides, with no tunnelling, diffusion or count of equivalent paths. Where two fragments meet, a constant is per site, and is to be multiplied by both coverages. The adsorbate's atoms vibrate harmonically on a rigid slab, with imaginary modes and those under 50 cm⁻¹ raised to that, which understates the entropy of what is loosely bound. They leave out the layer's own vibrations and the entropy of its arrangements.", "°C": [200, 300, 400], "forward": {"rev-vdW-DF2_zero_point_change_to_the_top_eV": -0.19, "rev-vdW-DF2_prefactor_over_the_top_at_300_°C_per_s": "8.2e+12", "log10_rate_constant_per_s": {"rev-vdW-DF2": [11.5, 11.8, 12.0], "r²SCAN+rVV10": [12.1, 12.3, 12.5], "optB88-vdW": [11.0, 11.4, 11.7], "RPBE": [9.5, 10.1, 10.6], "range": [2.6, 2.2, 1.9], "range_without_RPBE": [1.1, 0.9, 0.8]}}, "backward": {"rev-vdW-DF2_zero_point_change_to_the_top_eV": -0.06, "rev-vdW-DF2_prefactor_over_the_top_at_300_°C_per_s": "2.9e+13", "log10_rate_constant_per_s": {"rev-vdW-DF2": [-4.2, -1.0, 1.2], "r²SCAN+rVV10": [-5.8, -2.3, 0.1], "optB88-vdW": [-4.1, -0.9, 1.3], "RPBE": [-2.2, 0.6, 2.5], "range": [3.6, 2.9, 2.4], "range_without_RPBE": [1.7, 1.4, 1.2]}}, "from_the_gas": {"about": "Of an ideal gas that is trapped at every collision, and then either leaves or takes this step, on 15 sites a nm². It assumes a free way to where the path begins, which may be a ready hole in the layer, so the real chance may be orders of magnitude lower.", "collisions_per_site_and_s_at_10_Pa": [12000.0, 11000.0, 10000.0], "log10_chance_per_collision_if_the_way_in_is_free": {"rev-vdW-DF2": [0.0, 0.0, 0.0], "r²SCAN+rVV10": [0.0, 0.0, 0.0], "optB88-vdW": [0.0, 0.0, 0.0], "RPBE": [-3.5, -3.5, -3.5], "range": [3.5, 3.5, 3.5], "range_without_RPBE": [0.0, 0.0, 0.0]}}}, "in_rev-vdW-DF2": {"apart": {"CH3CH2OH*": "O to 2 Mo", "CH3CH2O*": "O to 3 Mo", "H*": "H to 3 Mo"}, "along_the_path": {"before": {"eV_against_the_top_on_the_structures_mesh": -0.25, "parting_O8–H9_Å": 0.99, "bonded": "O to 2 Mo"}, "top": {"eV_against_the_top_on_the_structures_mesh": 0.0, "parting_O8–H9_Å": 1.18, "bonded": "O to 2 Mo"}, "after": {"eV_against_the_top_on_the_structures_mesh": -1.67, "parting_O8–H9_Å": 2.88, "bonded": "O to 3 Mo; H to 3 Mo"}}, "at_the_top": {"bonds_to_the_slab_Å": {"O8–Mo(s)": [2.23, 2.35]}, "own_bonds_Å": {"C1–H2": 1.1, "C1–H3": 1.1, "C1–H4": 1.1, "C1–C5": 1.51, "C5–H6": 1.1, "C5–H7": 1.1, "C5–O8": 1.49, "O8–H9": 1.18}, "bader_charge_e": -0.26, "bader_charges_e": {"C1": 0.02, "H2": 0.04, "H3": 0.01, "H4": 0.02, "C5": 0.39, "H6": 0.05, "H7": 0.05, "O8": -1.09, "H9": 0.25}, "work_function_eV": {"the_layer_alone": 5.43, "with_it": 5.08}, "wavenumbers_cm-1": "988i 52 66 141 175 213 272 341 438 773 784 814 959 1071 1112 1248 1297 1339 1352 1421 1431 1449 2919 2989 3000 3018 3055", "to_the_nearest_spectators_Å": ["H7–F(l) 2.41", "H4–F(l) 2.53", "H9–P(l) 2.75"], "structure_Å": "C1 0.00 0.00 3.43; H2 0.10 -0.24 4.50; H3 0.58 -0.76 2.87; H4 -1.06 -0.08 3.16; C5 0.52 1.39 3.17; H6 -0.06 2.15 3.70; H7 1.58 1.49 3.43; O8 0.42 1.73 1.73; H9 -0.29 2.63 1.47; Mo(s) -1.02 1.16 -0.04; Mo(s) 1.75 1.13 0.03; F(l) 3.71 0.37 3.26; F(l) -2.79 -1.80 2.48; P(l) -2.61 3.89 2.24"}}, "doubts": ["The barrier to getting through the layer from the gas has no estimate here, and may be what limits this step."], "run_times": ["a search for a fragment's layers with the learned potential PET-MAD (100 atoms): 1,724 s on 16 vCPUs (AMD EPYC).", "anneals by molecular dynamics, and relaxations with a learned potential, and not DFT (80 atoms): 136 s on one shared H100.", "relaxations with a learned potential, and not DFT (80 atoms): 2 s on one shared H100.", "rev-vdW-DF2 relaxation of a slab in our DFT code, 4 runs (80 atoms): 126 to 213 s each on 16 vCPUs (AMD EPYC).", "rev-vdW-DF2 single point on a slab in our DFT code, with a search for lower electronic states, 4 runs (80 to 89 atoms): 33 to 426 s each on 16 vCPUs (AMD EPYC).", "a search for a fragment's poses with the learned potential PET-MAD (73 atoms): 307 s on 16 vCPUs (AMD EPYC).", "a search for a step's saddles with the learned potential PET-MAD, 2 runs (73 to 89 atoms): 911 to 1,325 s each on 16 vCPUs (AMD EPYC).", "a search for a fragment's poses among spectators with the learned potential PET-MAD (89 atoms): 561 s on 16 vCPUs (AMD EPYC).", "rev-vdW-DF2 search for a saddle and its ends in our DFT code, with the learned potential PET-MAD choosing the steps (89 atoms): 3,296 s on 16 vCPUs (Intel Xeon).", "r²SCAN+rVV10 single point on a slab in our DFT code, with a search for lower electronic states, 2 runs (80 to 89 atoms): 202 to 241 s each on 16 vCPUs (AMD EPYC).", "optB88-vdW single point on a slab in our DFT code, with a search for lower electronic states, 2 runs (80 to 89 atoms): 59 to 75 s each on 16 vCPUs (AMD EPYC).", "RPBE single point on a slab in our DFT code, with a search for lower electronic states, 2 runs (80 to 89 atoms): 65 to 85 s each on 16 vCPUs (AMD EPYC, Intel Xeon).", "rev-vdW-DF2 force constants of an adsorbate by finite differences in our DFT code, 2 runs (89 atoms): 513 to 714 s each on 16 vCPUs (AMD EPYC)."]}